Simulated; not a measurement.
{"formula": "AgVP2Se6", "space_group": "P1", "property": "relaxed structure and formation energy", "method": {"name": "r²SCAN+rVV10", "program": "dft", "known_error": "On layered crystals in our tests, it missed measured formation enthalpies by 0.08 eV per atom and volumes by 1.9% on average. Its competing phases and elements may have used any of our builds. Put on one zero, their energies agreed within 0.13 meV per atom in nine of ten, but about one magnetic run in fifty ended in another state."}, "notes": ["The hull is built from a list of measured and predicted phases of these elements, in the same method. Most of those were relaxed by a learned potential and then loosely by DFT, which in a few left the potential's cell as it was.", "In our tests the cohesive energies of 22 transition metals missed by 0.4 eV per atom on average, and a compound carries its elements' errors in proportion.", "A label such as P1 counts that element's sites, in the structure's order.", "Without a U, the gap in r²SCAN+rVV10 of a compound with moments on an open d shell can be several times too narrow.", "r²SCAN+rVV10 can choose the wrong magnetic order, or give one to a crystal that really has none."], "caution": "Some of these results are doubtful; see the notes after them.", "structure": {"cell": {"a": 6.313, "b": 6.318, "c": 7.022, "alpha": 81.91, "beta": 73.29, "gamma": 60.95}, "sites": [["Ag", "1a", 0, 0, 0], ["V", "1a", 0.6994, 0.7005, 0.9998], ["P", "1a", 0.3044, 0.3454, 0.1645], ["P", "1a", 0.3992, 0.3553, 0.8364], ["Se", "1a", 0.08, 0.3854, 0.7493], ["Se", "1a", 0.3068, 0.9992, 0.2553], ["Se", "1a", 0.4654, 0.6709, 0.7554], ["Se", "1a", 0.5928, 0.3883, 0.2455], ["Se", "1a", 0.7404, 0.0046, 0.7371], ["Se", "1a", 0.9214, 0.657, 0.2596]], "relaxed_in": "r²SCAN+rVV10", "before_relaxation": {"source": "a measured one from the Crystallography Open Database", "space_group": "C2", "cell": {"a": 6.34, "b": 11.02, "c": 6.982, "beta": 106.82}, "sites": [["Ag", "2a", 0, 0, 0], ["V", "2a", 0, 0.659, 0], ["P", "4c", 0.0511, 0.332, 0.1646], ["Se", "4c", 0.2169, 0.5023, 0.2598], ["Se", "4c", 0.2248, 0.6713, 0.7453], ["Se", "4c", 0.2469, 0.8082, 0.2516]]}}, "values": {"formation_energy_eV_per_atom": -0.382, "energy_above_hull_meV_per_atom": 0, "cohesive_energy_eV_per_atom": 3.52, "band_gap_eV": 0.51, "gap_is_direct": false, "least_direct_gap_eV": 0.63, "density_g_per_cm3": 4.92, "volume_Å3_per_atom": 23.45, "magnetic_order": "ferromagnetic", "kind_of_order_is_decided_in_this_method": false, "net_moment_μB_per_formula_unit": 2.0, "dimensions_of_bonding": 2, "is_polar": true, "nearest_neighbours_Å": {"P–Se": 2.18, "V–Se": 2.51, "Ag–Se": 2.77}, "neighbours": {"Ag": "6 Se at 2.77 to 2.99 Å and 1 V at 3.27 Å [AgSe₆ octahedron, angles 85 to 97°]", "V": "6 Se at 2.51 to 2.64 Å and 1 Ag at 3.27 Å [VSe₆ octahedron, angles 79 to 111°]", "P1 and P2": "3 Se at 2.18 to 2.23 Å and 1 P at 2.21 Å", "Se1, Se2, Se3, Se4, Se5 and Se6": "1 P at 2.18 to 2.23 Å, 1 V at 2.51 to 2.64 Å and 1 Ag at 2.77 to 2.99 Å"}, "lowest_mixture_of_other_formulas": [{"formula": "VPSe3", "space_group": "R-3", "share_of_atoms": 0.5, "formation_energy_eV_per_atom": -0.602, "structure_is_by_analogy": true}, {"formula": "Ag2PSe3", "space_group": "P2_12_12_1", "share_of_atoms": 0.3, "formation_energy_eV_per_atom": -0.162, "structure_is_from": "the Materials Project"}, {"formula": "P2Se7", "space_group": "P-1", "share_of_atoms": 0.169, "formation_energy_eV_per_atom": -0.041, "structure_is_by_analogy": true}, {"formula": "P2Se3", "space_group": "P2_1/c", "share_of_atoms": 0.031, "formation_energy_eV_per_atom": -0.069, "structure_is_by_analogy": true}], "energy_above_that_mixture_meV_per_atom": -24}, "measured": ["Measured at an unlisted temperature, in space group C2: a = 6.340 Å, b = 11.020 Å, c = 6.982 Å and β = 106.82° (Ouvrard and Brec, Materials Research Bulletin, 1988; COD 1509506). The relaxed volume is 0.4% larger. The relaxed crystal is less symmetric than the measured one: its cell's shape differs by strains of up to 1.1%, and its atoms are displaced by up to 0.17 Å.", "The measured magnetic order is ferromagnetic, on a powder (quoted by Ren and Xiang, Nanomaterials, 2023).", "A real order can be non-collinear, or repeat over a longer distance than any of the few arrangements that are calculated.", "Measured on VAg(PSe3)2 (C2): saturation moment per atom 0.15 μB (isothermal magnetization).", "Measured on VAgP2Se6 (C2): volume 23.35 Å³/atom (diffraction)."], "notes_on_the_results": {"notes": ["DFT reaches this structure both by itself and after a learned potential has taken the relaxation's first steps. No distortion of lower symmetry was looked for, except any that an order of spins or orbitals brings, so the crystal may be unstable against one.", "The crystal's relaxation began in space group C2 with 10 atoms in the primitive cell, and didn't keep that symmetry.", "Through its 6 Se, Ag shares edges with 3 V, and corners with 6 P. Through its 6 Se, V shares edges with 3 Ag, and corners with 6 P. Through its 3 Se, each P shares corners with 3 Ag and 3 V.", "The strongest bonds, judged by their lengths, form layers, and the shortest contact between those is Se–Se at 3.80 Å.", "The formation energy is relative to fcc Ag, bcc V, black P (measured enthalpies usually start from red P or else from white P, which lies higher) and trigonal Se.", "Another structure of this formula, a measured one (COD 1509506) in space group C2, lies 5 meV per atom above the crystal, which counts as a tie, and has nearly the same volume.", "The relaxed crystal is itself among the listed phases, one from our own calculations.", "The magnetic order is undecided, since an order that lay near or below parallel spins in rougher runs has no final run on this structure.", "The band gap is indirect, from a point near k = (0.3, −0.34, 0.3) to a point near k = (0.31, 0.26, 0.07). Both edges of the gap belong to the majority spin. The least direct gap within one spin lies at a point near k = (0.46, 0.55, 0.21). Here k is in the reciprocal axes of the conventional cell."]}, "run_times": {"relaxation_and_ground_state": ["r²SCAN+rVV10 single point, 15 runs: from 23 s (10 atoms, 45 k-points, spin-polarised) to 3.4 min (20 atoms, 48 k-points, spin-polarised, light settings) on 4 vCPUs, summing to 14 min.", "r²SCAN+rVV10 single point (20 atoms, 48 k-points, spin-polarised, light settings): 4 s on one H100 GPU.", "r²SCAN+rVV10 single point, 3 runs (spin-polarised, light settings): from 14 s (20 atoms, 48 k-points) to 90 s (40 atoms, 32 k-points) on 16 vCPUs (AMD EPYC), summing to 3.1 min.", "r²SCAN+rVV10 relaxation, 2 runs (spin-polarised): 46 s (10 atoms, 80 k-points, 8 steps) and 3.5 min (40 atoms, 72 k-points, 5 steps) on 16 vCPUs.", "r²SCAN+rVV10 relaxation, 3 runs (10 atoms, spin-polarised): from 30 s (45 k-points, 6 steps) to 59 s (100 k-points, 2 steps) on 4 vCPUs, summing to 2.3 min.", "r²SCAN+rVV10 relaxation, 3 runs (spin-polarised): from 4 s (10 atoms, 288 k-points, 2 steps) to 22 s (40 atoms, 72 k-points, 12 steps) on one H100 GPU, summing to 32 s.", "r²SCAN+rVV10 single point with band energies, 2 runs (10 atoms, 180 k-points, spin-polarised): 25 s (bands at 53 k-points) and 39 s (bands at 316 k-points) on 16 vCPUs (AMD EPYC).", "Together these used 3.3 vCPU-hours and 36 s of an H100."]}}